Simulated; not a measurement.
{"formula": "TaF5", "space_group": "Pnma", "property": "spin–orbit splittings at the band edges", "method": {"name": "r²SCAN with spin–orbit coupling", "program": "dft", "known_error": "In our tests on 11 semiconductors with no atom heavier than tellurium, r²SCAN's split-off energies were typically 5% under the measured ones (in Carrier and Wei, arXiv:cond-mat/0403409), while its gaps are usually too narrow, and its spin splittings have had only one test against measurement (Sakano et al., arXiv:1205.3005)."}, "notes": ["The bands, and so the gap, were made self-consistent with spin–orbit coupling, with no atom moved.", "The crystal has an inversion, which with time reversal keeps every level twofold, so no band's spins are split.", "The remaining notes are on the crystal's structure and ground state.", "The gap of a halide in r²SCAN+rVV10 is typically 25 to 35% too narrow, by our tests."], "caution": "The crystal's structure or ground state is in some doubt; see the notes after the results.", "values": {"r²SCAN_gap_without_the_coupling_eV": 6.54, "r²SCAN_gap_with_the_coupling_eV": 6.49, "valence_top_at": "Γ", "conduction_bottom_at": "Γ", "valence_spin_splitting_meV": 0, "valence_spin_splitting_coefficient_α_eV_Å": 0, "conduction_spin_splitting_meV": 0, "conduction_spin_splitting_coefficient_α_eV_Å": 0}, "structure": {"cell": {"a": 5.331, "b": 8.671, "c": 8.018}, "sites": [["Ta", "4c", 0.2348, 0.25, 0.06], ["F", "4c", 0.0502, 0.25, 0.5305], ["F", "4c", 0.0564, 0.25, 0.8659], ["F", "4c", 0.425, 0.25, 0.2898], ["F", "8d", 0.2244, 0.0383, 0.1026]], "relaxed_in": "r²SCAN+rVV10", "starting_structure": "a guess, made by putting other elements into another crystal's structure, and relaxing or resizing it with learned potentials"}, "ground_state": {"method": "r²SCAN+rVV10", "program": "dft", "energy_above_hull_meV_per_atom": 28, "magnetic_order": "none"}, "notes_on_the_results": {"notes": ["Without the coupling, neither edge is a threefold level that lies clear of the other bands, so no split-off energy is given.", "The remaining notes are on the crystal's structure and ground state.", "The crystal lies 28 meV per atom above another structure of this formula, a measured one (COD 1528377) in space group C2/m."]}, "run_times": {"this_property": ["r²SCAN single point (24 atoms, 24 k-points): 12 s on 4 vCPUs (AMD EPYC).", "r²SCAN single point (24 atoms, 120 k-points): 8 s on 16 vCPUs (AMD EPYC).", "r²SCAN single point with band energies (24 atoms, 24 k-points, bands at 54 k-points): 10 s on 16 vCPUs (AMD EPYC).", "r²SCAN single point with band energies (24 atoms, 24 k-points, bands at 4 k-points): 10 s on 4 vCPUs (AMD EPYC).", "r²SCAN+SOC single point with band energies (24 atoms, 24 k-points, with a search for the band edges over many further k-points): 13 s on 16 vCPUs (AMD EPYC).", "Together these used 9.7 vCPU-minutes."]}}